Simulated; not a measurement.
{"formula": "ScNi2", "space_group": "Fd-3m", "property": "surface energy and work function", "of": {"face": "(1 0 0)", "termination": "half a plane of Sc, with 2 Ni at 0.86 Å beneath it as cut"}, "method": {"name": "r²SCAN on a slab", "program": "dft", "known_error": "In our r²SCAN tests, work functions were 0.2 eV too low on average and up to 0.7 (37 faces of 16 crystals), and five elements' mean surface energies within 21% of measurement; compounds' are untested."}, "notes": ["The slab has no spin, so any moment that Ni would take up at the face is left out.", "The surface stress is rough: in our test on one face of a metal, it went from 0.8 to 1.9 N/m with the mesh and the thickness.", "The cut leaves half of one plane on each side, and a face that ends in a whole plane can have very different values.", "The cut breaks 42.6 Sc–Ni (2.84 Å), 17.1 Ni–Ni (2.42 Å) and 8.5 Sc–Sc (2.97 Å) bonds per nm², for the two new faces together.", "The slab is bare and stoichiometric. A learned potential (PET-OMat) chose its cut and starting positions, from which r²SCAN relaxed it. A reconstruction may have been missed, and no other thickness was tried."], "structure": {"origin_choice": 2, "cell": {"a": 6.848}, "sites": [["Sc", "8a", 0.125, 0.125, 0.125], ["Ni", "16d", 0.5, 0.5, 0.5]], "relaxed_in": "r²SCAN", "starting_structure": "a measured one from the Crystallography Open Database", "slab": {"atoms": 60, "thickness_A": 17.1, "surface_cell": {"a": 6.85, "b": 6.85, "gamma": 90.0}}}, "values": {"surface_energy_J_per_m2": 2.04, "work_function_eV": 3.68, "tensile_surface_stress_averaged_over_directions_N_per_m": 1.7, "outer_atoms_move_out_from_slab_middle_A": {"Sc": -0.17}}, "ground_state": {"method": "r²SCAN", "program": "dft", "energy_above_hull_meV_per_atom": 0, "magnetic_order": "none"}, "notes_on_the_results": {"notes": ["Another cut of this face gives 2.15 J/m², as the mean of its two sides.", "Another cut of this face gives 2.12 J/m²."]}, "run_times": {"this_property": ["The learned potential PET-OMat, first guess at the structure, which DFT may not use (6 atoms): 8 s on 4 vCPUs (Intel Xeon).", "The learned potential PET-OMat, screening and relaxations of candidate slabs, 3 runs (at most 112 atoms): from 33 s (1 face) to 2.0 min (7 faces) on 16 vCPUs (AMD EPYC), summing to 3.6 min.", "r²SCAN relaxation in a fixed cell, 8 runs (cell with vacuum): from 26 s (24 atoms, 64 k-points, 4 steps) to 2.5 min (48 atoms, 40 k-points, 4 steps) on 16 vCPUs (AMD EPYC), summing to 9.8 min.", "r²SCAN single point, 11 runs: from 23 s (12 atoms, 1,216 k-points) to 2.5 min (60 atoms, 72 k-points, cell with vacuum) on 16 vCPUs (AMD EPYC), summing to 14 min.", "r²SCAN single point, 3 runs (6 atoms): from 45 s (2,448 k-points) to 92 s (2,592 k-points) on 4 vCPUs (AMD EPYC), summing to 3.0 min.", "Together these used 7.6 vCPU-hours.", "These runs were for 8 cuts of its faces together."]}}